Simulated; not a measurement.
{"series": "A molecule breaks one of a surface atom's bonds (the etchant: H₂O; the proton's relay: none; the surface: amorphous SiO₂ with 1.4 free OH per nm²; the site: 1; the bond: to *O (a back bond); the atom's bonds to the solid: 3)", "what_changes": "the atom's end groups", "about": "These values are gathered from the members' own records, and the series may have further members that aren't given here. A pair of members is compared in the methods that have both. The methods disagree on it if two put it in opposite orders, each by more than any stated margin, and it's otherwise too close to tell if one is within that margin. Signs are counted likewise. A percentage is null where the mean size is within the margin. Agreement between methods doesn't show that they're right.", "quantities": [{"quantity": "the barrier from the lowest earlier minimum on the surface to the saddle, in eV", "methods_and_checks": ["Plane-wave PAW DFT on slabs in VASP 6.6.1, with no zero-point terms. A learned potential proposed the structures, r²SCAN+rVV10 converged them, and any other method is a single point on those. Where 17 saddles from the same search were set against experiments, mostly for small molecules on silicon and metals, r²SCAN+rVV10's energy from the gas was off by 0.38 eV on average (70% of their mean size), and too low in 16. Against seven measured activation energies of eliminations from silanes, halodisilanes and germanes in the gas, r²SCAN+rVV10 with zero-point terms was off by 0.18 eV on average (8%), and missed our mark on the changes between like reactions (0.28 eV off, or about 100% of their mean size). On those molecules ωB97M-V (7%) and CCSD(T) (5%) met our marks. The highest step of one atom's removal didn't predict the measured activation energies of eight whole etches of Si and SiO₂, and missed our mark. Three of those, all by halogens or their atoms, had a stage for which no path to a stable product was found, and the other five were off by 0.8 eV on average (about 80%). These checks, and any counts of repeated searches, are from calculations in our DFT code, another code. The quickest 26 of 28 steps that were searched afresh in both codes had the same sort of outcome, though in one a search found only a part of the path. Their r²SCAN+rVV10 barriers and other energies differed by a mean 0.018 eV (under 2%), and by at most 0.05 eV but for two reaction energies (0.13 and 0.28 eV), whose searches probably found different products. The other 2 weren't compared. RPBE has no dispersion term, so can put a state that dispersion binds, as it does a large adsorbed molecule, far too high. The methods' agreement is therefore also counted without it. A value “on a cluster” is a hybrid's on the slab, corrected to the named method on a cluster that is cut from it, and so isn't independent of that hybrid's."]}, {"quantity": "the largest rise on the whole way from the reactants to the products, any desorption included, in eV", "methods_and_checks": ["Plane-wave PAW DFT on slabs in VASP 6.6.1, with no zero-point terms. A learned potential proposed the structures, r²SCAN+rVV10 converged them, and any other method is a single point on those. Where 17 saddles from the same search were set against experiments, mostly for small molecules on silicon and metals, r²SCAN+rVV10's energy from the gas was off by 0.38 eV on average (70% of their mean size), and too low in 16. Against seven measured activation energies of eliminations from silanes, halodisilanes and germanes in the gas, r²SCAN+rVV10 with zero-point terms was off by 0.18 eV on average (8%), and missed our mark on the changes between like reactions (0.28 eV off, or about 100% of their mean size). On those molecules ωB97M-V (7%) and CCSD(T) (5%) met our marks. The highest step of one atom's removal didn't predict the measured activation energies of eight whole etches of Si and SiO₂, and missed our mark. Three of those, all by halogens or their atoms, had a stage for which no path to a stable product was found, and the other five were off by 0.8 eV on average (about 80%). These checks, and any counts of repeated searches, are from calculations in our DFT code, another code. The quickest 26 of 28 steps that were searched afresh in both codes had the same sort of outcome, though in one a search found only a part of the path. Their r²SCAN+rVV10 barriers and other energies differed by a mean 0.018 eV (under 2%), and by at most 0.05 eV but for two reaction energies (0.13 and 0.28 eV), whose searches probably found different products. The other 2 weren't compared. RPBE has no dispersion term, so can put a state that dispersion binds, as it does a large adsorbed molecule, far too high. The methods' agreement is therefore also counted without it. A value “on a cluster” is a hybrid's on the slab, corrected to the named method on a cluster that is cut from it, and so isn't independent of that hybrid's."]}, {"quantity": "the saddle's energy from the gas, in eV", "methods_and_checks": ["Plane-wave PAW DFT on slabs in VASP 6.6.1, with no zero-point terms. A learned potential proposed the structures, r²SCAN+rVV10 converged them, and any other method is a single point on those. Where 17 saddles from the same search were set against experiments, mostly for small molecules on silicon and metals, r²SCAN+rVV10's energy from the gas was off by 0.38 eV on average (70% of their mean size), and too low in 16. Against seven measured activation energies of eliminations from silanes, halodisilanes and germanes in the gas, r²SCAN+rVV10 with zero-point terms was off by 0.18 eV on average (8%), and missed our mark on the changes between like reactions (0.28 eV off, or about 100% of their mean size). On those molecules ωB97M-V (7%) and CCSD(T) (5%) met our marks. The highest step of one atom's removal didn't predict the measured activation energies of eight whole etches of Si and SiO₂, and missed our mark. Three of those, all by halogens or their atoms, had a stage for which no path to a stable product was found, and the other five were off by 0.8 eV on average (about 80%). These checks, and any counts of repeated searches, are from calculations in our DFT code, another code. The quickest 26 of 28 steps that were searched afresh in both codes had the same sort of outcome, though in one a search found only a part of the path. Their r²SCAN+rVV10 barriers and other energies differed by a mean 0.018 eV (under 2%), and by at most 0.05 eV but for two reaction energies (0.13 and 0.28 eV), whose searches probably found different products. The other 2 weren't compared. RPBE has no dispersion term, so can put a state that dispersion binds, as it does a large adsorbed molecule, far too high. The methods' agreement is therefore also counted without it. A value “on a cluster” is a hybrid's on the slab, corrected to the named method on a cluster that is cut from it, and so isn't independent of that hybrid's."], "members": [{"note": "Its own record lists a doubt.", "r²SCAN+rVV10": -0.21, "HSE06-D3(BJ)": -0.07, "rev-vdW-DF2": -0.12, "RPBE": 0.48, "ωB97M-V on a cluster": -0.1}, {"note": "Its own record lists a doubt.", "r²SCAN+rVV10": -0.07, "HSE06-D3(BJ)": 0.04, "rev-vdW-DF2": 0.03, "RPBE": 0.63, "ωB97M-V on a cluster": 0.08}]}, {"quantity": "the adsorption energy, in eV", "methods_and_checks": ["Plane-wave PAW DFT on slabs in VASP 6.6.1, with no zero-point terms. A learned potential proposed the structures, r²SCAN+rVV10 converged them, and any other method is a single point on those. Where 17 saddles from the same search were set against experiments, mostly for small molecules on silicon and metals, r²SCAN+rVV10's energy from the gas was off by 0.38 eV on average (70% of their mean size), and too low in 16. Against seven measured activation energies of eliminations from silanes, halodisilanes and germanes in the gas, r²SCAN+rVV10 with zero-point terms was off by 0.18 eV on average (8%), and missed our mark on the changes between like reactions (0.28 eV off, or about 100% of their mean size). On those molecules ωB97M-V (7%) and CCSD(T) (5%) met our marks. The highest step of one atom's removal didn't predict the measured activation energies of eight whole etches of Si and SiO₂, and missed our mark. Three of those, all by halogens or their atoms, had a stage for which no path to a stable product was found, and the other five were off by 0.8 eV on average (about 80%). These checks, and any counts of repeated searches, are from calculations in our DFT code, another code. The quickest 26 of 28 steps that were searched afresh in both codes had the same sort of outcome, though in one a search found only a part of the path. Their r²SCAN+rVV10 barriers and other energies differed by a mean 0.018 eV (under 2%), and by at most 0.05 eV but for two reaction energies (0.13 and 0.28 eV), whose searches probably found different products. The other 2 weren't compared. RPBE has no dispersion term, so can put a state that dispersion binds, as it does a large adsorbed molecule, far too high. The methods' agreement is therefore also counted without it. A value “on a cluster” is a hybrid's on the slab, corrected to the named method on a cluster that is cut from it, and so isn't independent of that hybrid's."]}, {"quantity": "the reaction energy, in eV", "methods_and_checks": ["Plane-wave PAW DFT on slabs in VASP 6.6.1, with no zero-point terms. A learned potential proposed the structures, r²SCAN+rVV10 converged them, and any other method is a single point on those. Where 17 saddles from the same search were set against experiments, mostly for small molecules on silicon and metals, r²SCAN+rVV10's energy from the gas was off by 0.38 eV on average (70% of their mean size), and too low in 16. Against seven measured activation energies of eliminations from silanes, halodisilanes and germanes in the gas, r²SCAN+rVV10 with zero-point terms was off by 0.18 eV on average (8%), and missed our mark on the changes between like reactions (0.28 eV off, or about 100% of their mean size). On those molecules ωB97M-V (7%) and CCSD(T) (5%) met our marks. The highest step of one atom's removal didn't predict the measured activation energies of eight whole etches of Si and SiO₂, and missed our mark. Three of those, all by halogens or their atoms, had a stage for which no path to a stable product was found, and the other five were off by 0.8 eV on average (about 80%). These checks, and any counts of repeated searches, are from calculations in our DFT code, another code. The quickest 26 of 28 steps that were searched afresh in both codes had the same sort of outcome, though in one a search found only a part of the path. Their r²SCAN+rVV10 barriers and other energies differed by a mean 0.018 eV (under 2%), and by at most 0.05 eV but for two reaction energies (0.13 and 0.28 eV), whose searches probably found different products. The other 2 weren't compared. RPBE has no dispersion term, so can put a state that dispersion binds, as it does a large adsorbed molecule, far too high. The methods' agreement is therefore also counted without it. A value “on a cluster” is a hybrid's on the slab, corrected to the named method on a cluster that is cut from it, and so isn't independent of that hybrid's."], "members": [{"note": "Its own record lists a doubt.", "r²SCAN+rVV10": -1.78, "HSE06-D3(BJ)": -1.72, "rev-vdW-DF2": -1.47, "RPBE": -0.97, "ωB97M-V on a cluster": -1.7}, {"note": "Its own record lists a doubt. It's to the lowest product found. The path's own is -1.76 eV in r²SCAN+rVV10.", "r²SCAN+rVV10": -1.81, "HSE06-D3(BJ)": -1.76, "rev-vdW-DF2": -1.49, "RPBE": -1.02}]}]}